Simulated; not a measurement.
{"series": "Core levels of the products of the adsorption of oxidants on bare monoclinic HfO₂(-111)", "what_changes": "the oxidant", "about": "These values are gathered from the members' own records, and the series may have further members that aren't given here. A pair of members is compared in the methods that have both. The methods disagree on it if two put it in opposite orders, each by more than any stated margin, and it's otherwise too close to tell if one is within that margin. Signs are counted likewise. A percentage is null where the mean size is within the margin. Agreement between methods doesn't show that they're right.", "quantities": [{"quantity": "O 1s binding energy from the clean face's vacuum level, in eV", "methods_and_checks": ["Plane-wave PAW DFT in VASP 6.6.1, as the difference of total energies with and without a core hole, corrected on a surface for the hole's periodic images. Each functional takes the same structure, which r²SCAN+rVV10 in our DFT code relaxed, mostly from a learned potential's proposal. Each element's binding energies are tied to one measured line, so the functionals' agreement on their size shows little, and it's their changes between members that test them. The runs have a frozen core, and on our test molecules r²SCAN's 2p shifts of Al, Si, P and S were on average 6 to 7% larger than all-electron PySCF's, by up to 0.6 eV, and some metals' were off by as large a share or more. A small shift whose initial- and final-state parts nearly cancel can be off by a larger one. A member with unlike atoms of an element gives the sort that its note names. Unless the quantity names an element, that atom can be of another element from one member to the next, as the one that binds comes first. Outside metals each face has its own zero, its vacuum level, so a change of binding energy between faces includes that of their potentials, and spectra wouldn't show it as it stands. Members can differ in their site and coverage, and their own records have the known errors."], "members": [{"member": "H2O", "note": "1s of O in OH, bonded to H, and to Hf of the surface; its sort is unchecked against measurements", "r²SCAN": 536.11, "HSE06": 536.07, "PBEsol": 536.19}, {"member": "H2O2", "note": "1s of O in HO2, bonded to O, and to 2 Hf of the surface; its own record has a doubt; its sort is unchecked against measurements. Its energy was slow to settle, probably as electrons drifted into a level that the hole pulls down, so every functional's value may include some or all of that transfer.", "r²SCAN": 537.36, "HSE06": 537.51, "PBEsol": 537.45}], "agreement": {"margin": 0.1, "all methods": {"on_each_member's_sign": {"agree": 2, "disagree": 0}, "on_each_pair's_order": {"agree": 1, "disagree": 0}}, "HSE06 against r²SCAN": {"on_each_member's_sign": {"agree": 2, "disagree": 0}, "on_each_pair's_order": {"agree": 1, "disagree": 0}, "mean_difference": 0.055, "mean_absolute_difference_as_percent_of_the_mean_size": 0.0, "mean_absolute_difference_in_changes_between_members_as_percent_of_their_mean_size": 15.2}, "PBEsol against r²SCAN": {"on_each_member's_sign": {"agree": 2, "disagree": 0}, "on_each_pair's_order": {"agree": 1, "disagree": 0}, "mean_difference": 0.085, "mean_absolute_difference_as_percent_of_the_mean_size": 0.0, "mean_absolute_difference_in_changes_between_members_as_percent_of_their_mean_size": 0.8}}}, {"quantity": "shift of the named atom's line from the free molecule's, in eV", "methods_and_checks": ["Plane-wave PAW DFT in VASP 6.6.1, as the difference of total energies with and without a core hole, corrected on a surface for the hole's periodic images. Each functional takes the same structure, which r²SCAN+rVV10 in our DFT code relaxed, mostly from a learned potential's proposal. Each element's binding energies are tied to one measured line, so the functionals' agreement on their size shows little, and it's their changes between members that test them. The runs have a frozen core, and on our test molecules r²SCAN's 2p shifts of Al, Si, P and S were on average 6 to 7% larger than all-electron PySCF's, by up to 0.6 eV, and some metals' were off by as large a share or more. A small shift whose initial- and final-state parts nearly cancel can be off by a larger one. A member with unlike atoms of an element gives the sort that its note names. Unless the quantity names an element, that atom can be of another element from one member to the next, as the one that binds comes first. Outside metals each face has its own zero, its vacuum level, so a change of binding energy between faces includes that of their potentials, and spectra wouldn't show it as it stands. Members can differ in their site and coverage, and their own records have the known errors."], "members": [{"member": "H2O", "note": "1s of O in OH, bonded to H, and to Hf of the surface; counted from free H2O's O bonded to 2 H; its sort is unchecked against measurements", "r²SCAN": -3.79, "HSE06": -3.83, "PBEsol": -3.71}, {"member": "H2O2", "note": "1s of O in HO2, bonded to O, and to 2 Hf of the surface; counted from free H2O2's O bonded to H and O; its own record has a doubt; its sort is unchecked against measurements. Its energy was slow to settle, probably as electrons drifted into a level that the hole pulls down, so every functional's value may include some or all of that transfer.", "r²SCAN": -3.51, "HSE06": -3.39, "PBEsol": -3.52}], "agreement": {"margin": 0.1, "all methods": {"on_each_member's_sign": {"agree": 2, "disagree": 0}, "on_each_pair's_order": {"agree": 1, "disagree": 0}}, "HSE06 against r²SCAN": {"on_each_member's_sign": {"agree": 2, "disagree": 0}, "on_each_pair's_order": {"agree": 1, "disagree": 0}, "mean_difference": 0.04, "mean_absolute_difference_as_percent_of_the_mean_size": 2.2, "mean_absolute_difference_in_changes_between_members_as_percent_of_their_mean_size": 57.1}, "PBEsol against r²SCAN": {"on_each_member's_sign": {"agree": 2, "disagree": 0}, "on_each_pair's_order": {"agree": 1, "disagree": 0}, "mean_difference": 0.035, "mean_absolute_difference_as_percent_of_the_mean_size": 1.2, "mean_absolute_difference_in_changes_between_members_as_percent_of_their_mean_size": 32.1}}}, {"quantity": "shift from the substrate's own line, of a surface atom that the species has changed, in eV", "methods_and_checks": ["Plane-wave PAW DFT in VASP 6.6.1, as the difference of total energies with and without a core hole, corrected on a surface for the hole's periodic images. Each functional takes the same structure, which r²SCAN+rVV10 in our DFT code relaxed, mostly from a learned potential's proposal. Each element's binding energies are tied to one measured line, so the functionals' agreement on their size shows little, and it's their changes between members that test them. The runs have a frozen core, and on our test molecules r²SCAN's 2p shifts of Al, Si, P and S were on average 6 to 7% larger than all-electron PySCF's, by up to 0.6 eV, and some metals' were off by as large a share or more. A small shift whose initial- and final-state parts nearly cancel can be off by a larger one. A member with unlike atoms of an element gives the sort that its note names. Unless the quantity names an element, that atom can be of another element from one member to the next, as the one that binds comes first. Outside metals each face has its own zero, its vacuum level, so a change of binding energy between faces includes that of their potentials, and spectra wouldn't show it as it stands. Members can differ in their site and coverage, and their own records have the known errors."], "members": [{"member": "H2O", "note": "4f7/2 of surface Hf bonded to 6 O, and to O of the species; its sort is unchecked against measurements", "r²SCAN": -0.17, "HSE06": -0.17, "PBEsol": -0.16}, {"member": "H2O2", "note": "4f7/2 of surface Hf bonded to 6 O, and to O of the species; its sort is unchecked against measurements", "r²SCAN": -0.06, "HSE06": -0.05, "PBEsol": -0.05}], "agreement": {"margin": 0.1, "all methods": {"on_each_member's_sign": {"agree": 1, "disagree": 0, "too_close_to_tell": 1}, "on_each_pair's_order": {"agree": 1, "disagree": 0}}, "HSE06 against r²SCAN": {"on_each_member's_sign": {"agree": 1, "disagree": 0, "too_close_to_tell": 1}, "on_each_pair's_order": {"agree": 1, "disagree": 0}, "mean_difference": 0.005, "mean_absolute_difference_as_percent_of_the_mean_size": 4.3, "mean_absolute_difference_in_changes_between_members_as_percent_of_their_mean_size": 9.1}, "PBEsol against r²SCAN": {"on_each_member's_sign": {"agree": 1, "disagree": 0, "too_close_to_tell": 1}, "on_each_pair's_order": {"agree": 1, "disagree": 0}, "mean_difference": 0.01, "mean_absolute_difference_as_percent_of_the_mean_size": 8.7, "mean_absolute_difference_in_changes_between_members_as_percent_of_their_mean_size": 0.0}}}]}